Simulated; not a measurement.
{"formula": "Ca2MgPtAl3Ge2", "space_group": "Amm2", "property": "Bader charges", "method": {"name": "r²SCAN, with Bader's analysis of the density", "program": "our DFT code", "known_error": "In our tests on over 100 crystals, our DFT code's and VASP's mean charges of an element differed by 0.01 e in the median, and by about 0.3 e at most, in perchlorates, where our DFT code's match a calculation with all the electrons."}, "notes": ["A Bader charge is not an oxidation state: in a salt it's usually smaller, and in an alloy it also counts how the atoms share the space.", "Our own script averages the atoms' charges, and gives any maximum of the density on a bond between two like atoms of a non-metal or metalloid to those atoms.", "Electrons between the atoms, as in an electride, count as an atom's unless the density has a maximum there.", "The values leave out spin–orbit coupling."], "values": {"mean_charges_e": {"Ca": 1.33, "Mg": 1.6, "Pt": -3.88, "Al": 1.38, "Ge": -2.26}, "mean_basin_volumes_Å3": {"Ca": 13.1, "Mg": 6.5, "Pt": 39.1, "Al": 11.0, "Ge": 34.2}}, "structure": {"cell": {"a": 4.235, "b": 11.741, "c": 6.965}, "sites": [["Ca", "4d", 0, 0.2133, 0], ["Mg", "2a", 0, 0, 0.3794], ["Pt", "2a", 0, 0, 0.7698], ["Al", "2b", 0.5, 0, 0.0171], ["Al", "4e", 0.5, 0.1162, 0.6668], ["Ge", "4e", 0.5, 0.1586, 0.2849]], "relaxed_in": "r²SCAN", "starting_structure": "a calculated one from the Open Quantum Materials Database"}, "ground_state": {"method": "r²SCAN", "program": "our DFT code", "energy_above_hull_meV_per_atom": 34, "magnetic_order": "none"}, "run_times": {"this_property": ["Our DFT code, r²SCAN single point with Bader charges (9 atoms, 480 k-points): 34 s on 4 vCPUs (AMD EPYC)."]}}